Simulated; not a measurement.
{"formula": "CsPuS2", "space_group": "R-3m", "property": "band gap", "method": {"name": "HSE06, without phonons or spin–orbit coupling", "program": "dft", "known_error": "We have no test on such magnets, and in our tests on four magnetic dioxides of actinides HSE06 missed the measured gap by 0.3 eV on average."}, "notes": ["The least direct gap is taken within one spin.", "HSE06 with spin–orbit coupling isn't set up here for magnets.", "Spin–orbit coupling, which is left out, splits a partly filled f shell, and may change this gap markedly.", "Coordinates of k are in the reciprocal axes of the conventional cell.", "The remaining notes are on the crystal's structure and ground state.", "A partly filled 5f shell has several states in r²SCAN, and a calculation can end in one that is up to 0.1 eV per atom above the lowest, with another gap and another ranking of the magnetic orders.", "r²SCAN puts the filled 5f levels of plutonium too high and the empty ones too low, so the real gap may be much wider than r²SCAN's.", "r²SCAN+rVV10 can choose the wrong magnetic order, or give one to a crystal that really has none."], "caution": "The crystal's structure or ground state is in some doubt; see the notes after the results.", "structure": {"cell": {"a": 4.18, "c": 23.95}, "sites": [["Cs", "3a", 0, 0, 0], ["Pu", "3b", 0, 0, 0.5], ["S", "6c", 0, 0, 0.228]], "relaxed_in": "r²SCAN+rVV10", "starting_structure": "a calculated one from the Alexandria database"}, "values": {"band_gap_eV": 1.54, "gap_type": "indirect", "valence_top_at": "Γ", "conduction_bottom_at": "zone-boundary point k = (0, 0.5, 1)", "least_direct_gap_eV": 2.16, "least_direct_gap_at": "zone-boundary point k = (0, 0.5, 1)", "band_gap_with_spin_orbit_eV": null}, "ground_state": {"method": "r²SCAN+rVV10", "program": "dft", "energy_above_hull_meV_per_atom": 0, "band_gap_eV": 0.37, "band_gap_with_spin_orbit_eV": 0.41, "magnetic_order": "ferromagnetic", "kind_of_order_is_decided_in_this_method": false}, "notes_on_the_results": {"notes": ["Both edges belong to the majority spin.", "The remaining notes are on the crystal's structure and ground state.", "The ground state's moments on plutonium are the spins alone, without the orbital moments that spin–orbit coupling brings. The real moments on plutonium, and their order, may be quite different, or they may vanish.", "The gap depends on the magnetic order: on the k-points of the final runs in r²SCAN+rVV10, an order with opposed spins at +7.1 meV per Pu has a gap about 0.5 eV wider than the given order's.", "A distortion to a lower symmetry strains the crystal by up to 0.7%, which is averaged out in the structure that is given."]}, "run_times": {"this_property": ["HSE06 single point with band energies, 2 runs (4 atoms, 64 k-points, bands at 7 k-points, spin-polarised): 1.8 to 12 min each on 16 vCPUs (AMD EPYC).", "PBEsol+U single point, 2 runs (4 atoms, 24 k-points, spin-polarised): 8 to 10 s each on 4 vCPUs (Intel Xeon).", "PBEsol+U search for the lowest filling of the orbitals (4 atoms, 24 k-points, spin-polarised, light settings): 38 s on 4 vCPUs (Intel Xeon).", "Together these used 3.9 vCPU-hours."]}}